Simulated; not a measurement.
{"formula": "Li2AgPuCl8", "space_group": "P-1", "property": "effective masses", "method": {"name": "r²SCAN+rVV10 without spin–orbit coupling or phonons, as the bare bands' conductivity masses, averaged over each edge's carriers at 300 K", "program": "The DFT code and BoltzTraP2 26.3.1", "known_error": "We have no test on magnets or on bands as narrow as its electrons', whose masses depend strongly on the functional, and whose real carriers often hop as small polarons."}, "notes": ["A carrier's mass is the harmonic mean over directions.", "The distance to the next band is the least at one k-point, among the states within 0.1 eV of the edge.", "The moments are held in their order, which a real crystal may have lost at 300 K. Another order, even of nearly the same energy, can halve or double a heavy mass.", "Values are capped at 50 mₑ. A heavier mass is only rough, and the interpolation's noise can make it far too light.", "In reality an actinide's 5f bands are much changed by spin–orbit coupling and by correlation, which are left out, so the figures for any edge that is made of them are only a rough guide.", "The remaining notes are on the crystal's structure and ground state.", "A partly filled 5f shell has several states in r²SCAN, and a calculation can end in one that is up to 0.1 eV per atom above the lowest, with another gap and another ranking of the magnetic orders.", "r²SCAN puts the filled 5f levels of plutonium too high and the empty ones too low, so the real gap may be much wider than r²SCAN's, as it was by 1.5 to 2 eV in our tests of three dioxides.", "r²SCAN+rVV10 can choose the wrong magnetic order, or give one to a crystal that really has none."], "caution": "Some of these results are doubtful; see the notes after them.", "values": {"electron_mass_mₑ": 6.1, "electron_masses_by_direction_mₑ": {"at 4° from [1−10]": 3.8, "at 3° from c": 4.5, "at 5° from [110]": "over 50"}, "electron_density_of_states_mass_mₑ": 7.6, "effective_density_of_conduction_states_at_300_K_per_cm3": 5.3e+20, "distance_to_the_next_conduction_band_of_its_spin_eV": 0.21, "hole_mass_mₑ": 2.5, "hole_masses_by_direction_mₑ": {"at 2° from [1−10]": 1.0, "at 2° from the normal to the ab plane": 5.3, "at 4° from [110]": "over 50"}, "hole_density_of_states_mass_mₑ": 4.9, "effective_density_of_valence_states_at_300_K_per_cm3": 2.7e+20, "distance_to_the_next_valence_band_of_its_spin_eV": 0.22}, "structure": {"cell": {"a": 5.964, "b": 6.322, "c": 7.566, "alpha": 87.4, "beta": 88.05, "gamma": 83.87}, "sites": [["Li", "2i", 0.4889, 0.4857, 0.2361], ["Ag", "1a", 0, 0, 0], ["Pu", "1b", 0, 0, 0.5], ["Cl", "2i", 0.222, 0.162, 0.7502], ["Cl", "2i", 0.2589, 0.1743, 0.2707], ["Cl", "2i", 0.2652, 0.6496, 0.5019], ["Cl", "2i", 0.2649, 0.6728, 0.0005]], "relaxed_in": "r²SCAN+rVV10", "starting_structure": "a calculated one from the Alexandria database"}, "ground_state": {"method": "r²SCAN+rVV10", "program": "dft", "energy_above_hull_meV_per_atom": 47, "magnetic_order": "antiferromagnetic"}, "notes_on_the_results": {"notes": ["Electrons: 3.82 mₑ at 4° from [1−10], 4.48 at 3° from c and 140 at 5° from [110], with a harmonic mean of 6.09. Their density-of-states mass, with all bands and valleys, is 7.64 mₑ. At the edge's own wavevector, the next band of its spin lies 0.28 eV higher. Among the states within 0.1 eV of the edge, that vertical distance falls to about 0.21 eV.", "Holes: 1.02 mₑ at 2° from [1−10], 5.28 at 2° from the normal to the ab plane and 54 at 4° from [110], with a harmonic mean of 2.52. Their density-of-states mass, with all bands and valleys, is 4.86 mₑ. At the edge's own wavevector, the next band of its spin lies 0.33 eV lower. Among the states within 0.1 eV of the edge, that vertical distance falls to about 0.22 eV.", "The gap of these bands, 0.55 eV, is well under HSE06's, 1.49, so their edges may be other states than the real ones, or have other shapes.", "The magnetic cell is twice as large as the crystal's primitive cell. That folds the bands, so the next band can be the same one, brought from another wavevector.", "The remaining notes are on the crystal's structure and ground state.", "The ground state's moments on plutonium are the spins alone, without the orbital moments that spin–orbit coupling brings. The real moments on plutonium, and their order, may be quite different, or they may vanish."]}, "run_times": {"this_property": ["r²SCAN+rVV10 single point with band energies, 5 runs (24 atoms, 80 k-points, spin-polarised): from 4.8 min (bands at 55 k-points) to 9.2 min (bands at 320 k-points) on 16 vCPUs (Intel Xeon), summing to 38 min.", "BoltzTraP2, band interpolation and Boltzmann transport (24 atoms, 12 bands, 576 irreducible k-points): 8 s on 4 vCPUs (AMD EPYC).", "Together these used 10 vCPU-hours."]}}